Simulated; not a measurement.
{"formula": "Y2CoRuO6", "space_group": "P2_1/c", "property": "surface energy and band edges", "of": {"face": "(0 0 1)", "terminations": ["Y2O2, with 2 O at 1.43 Å beneath it as cut", "2 O, with CoRu at 0.45 Å beneath it as cut"]}, "method": {"name": "r²SCAN+U (U = 2.3 eV on Co) on a slab", "program": "dft"}, "notes": ["The cut breaks 19.8 Y–O (2.27 to 2.69 Å), 3.3 Co–O (2.07 Å) and 3.3 Ru–O (1.95 Å) bonds per nm², for the two new faces together.", "The slab's two sides differ, so its energy and stress are their means, and any pair of numbers is in the order of the terminations.", "The slab is bare and stoichiometric. A learned potential (PET-OMat) chose its cut and starting positions, from which r²SCAN+U relaxed it, with its middle held.", "The remaining notes are on the crystal's structure and ground state.", "r²SCAN+U can choose the wrong magnetic order, or give one to a crystal that really has none."], "caution": "Some of these results are doubtful; see the notes after them.", "structure": {"cell": {"a": 5.257, "b": 5.765, "c": 9.191, "beta": 124.85}, "sites": [["Y", "4e", 0.2187, 0.0792, 0.7481], ["Co", "2a", 0, 0, 0], ["Ru", "2d", 0.5, 0, 0.5], ["O", "4e", 0.1284, 0.1896, 0.4423], ["O", "4e", 0.2594, 0.6954, 0.438], ["O", "4e", 0.3815, 0.0452, 0.2587]], "relaxed_in": "r²SCAN+U (U = 2.3 eV on Co)", "starting_structure": "a guess, made by putting other elements into another crystal's structure, and relaxing or resizing it with learned potentials", "slab": {"atoms": 60, "thickness_A": 22.6, "surface_cell": {"a": 5.26, "b": 5.76, "gamma": 90.0}}}, "values": {"mean_surface_energy_J_per_m2": null, "ionisation_energy_eV": null, "electron_affinity_eV": null}, "ground_state": {"method": "r²SCAN+U", "program": "dft", "energy_above_hull_meV_per_atom": 9, "magnetic_order": "antiferromagnetic"}, "notes_on_the_results": {"notes": ["Those differ slightly, which adds to the error of any difference between the runs, and can by itself fail a check.", "The slab, or the cell that it's set against, may not have kept the crystal's state of spins and orbitals, since the slab has under a quarter of that cell's gap. So its figures are unreliable, and none is given as a value.", "In the slab's middle, the orbitals that have a U started from the crystal's own filling. Near its faces they went on from a thinner slab's, which had started from that too. The free atoms were slightly shaken. Some or all of the outer Co ions ended in another filling than the crystal's. The outer ions' other fillings weren't searched, and one may lie lower.", "The remaining notes are on the crystal's structure and ground state.", "The crystal has moments on Ru, which has no U, and in our tests on such compounds the gap in r²SCAN+U was typically a third of HSE06's.", "The ground state leaves out spin–orbit coupling, which is strong on Ru, and can change or remove the moments, and with them the order and any gap."], "on_the_method": {"known_error": "None applies, since it gives no value."}}, "run_times": {"this_property": ["The learned potential PET-OMat, first guess at the structure, which DFT may not use (20 atoms): 9 s on 4 vCPUs (Intel Xeon).", "The learned potential PET-OMat, screening and relaxations of candidate slabs, 4 runs: from 82 s (at most 96 atoms, 1 face) to 6.3 min (at most 96 atoms, 14 faces) on 16 vCPUs, summing to 16 min.", "r²SCAN+U relaxation in a fixed cell, with its SCF unconverged (80 atoms, 9 k-points, spin-polarised, cell with vacuum): 16 min on 16 vCPUs (AMD EPYC).", "r²SCAN+U relaxation in a fixed cell (80 atoms, 9 k-points, spin-polarised, cell with vacuum, 10 steps): 1.9 h on 32 vCPUs (AMD EPYC).", "r²SCAN+U single point, 16 runs (spin-polarised): from 17 s (20 atoms, 144 k-points) to 19 min (60 atoms, 110 k-points, cell with vacuum) on 16 vCPUs, summing to 42 min.", "r²SCAN+U relaxation in a fixed cell, 9 runs (spin-polarised): from 46 s (20 atoms, 144 k-points, 5 steps) to 8.1 min (40 atoms, 15 k-points, cell with vacuum, 12 steps) on 16 vCPUs, summing to 33 min.", "r²SCAN+U single point with band energies, 5 runs (spin-polarised): from 12 s (20 atoms, 36 k-points, bands at 1 k-point) to 6.2 min (60 atoms, 24 k-points, bands at 29 k-points, cell with vacuum) on 16 vCPUs, summing to 14 min.", "HSE06 single point with band energies (20 atoms, 36 k-points, bands at 5 k-points, spin-polarised): 58 s on 16 vCPUs (AMD EPYC).", "HSE06 single point, with its SCF unconverged, 3 runs (40 atoms, 12 k-points, spin-polarised, cell with vacuum): 3.7 to 7.8 min each on 16 vCPUs, summing to 18 min.", "HSE06 single point, 3 runs (40 atoms, 12 k-points, spin-polarised, cell with vacuum): 89 min to 6.4 h each on 16 vCPUs (AMD EPYC), summing to 9.4 h.", "Together these used 249 vCPU-hours.", "These runs were for 4 cuts of its faces together."]}}